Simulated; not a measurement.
{"material": "monolayer ZrS₂ on Nb(100)", "family": "contacts to monolayer semiconductors", "design": {"channel": "ZrS2", "contact": "Nb", "face": "(100)"}, "system": "monolayer ZrS₂ on Nb(100)", "channel": "ZrS₂", "contact": "Nb", "contact_structure": "bcc", "contact_face": "(100)", "method": "One unstrained sheet on a slab of the contact, relaxed in r²SCAN+rVV10 by our DFT code, with 0.1 eV of Gaussian smearing, from a structure that the learned potential PET-MAD had chosen and relaxed. The free sheet's HSE06 band edges, with spin–orbit shifts from r²SCAN in VASP, are placed by the electrostatic potential at the sheet's innermost atoms. The values are the cells' weighted mean.", "check_against_measurements": {"summary": "Against published spectra of 18 monolayers on clean conductors (such as those of Bruix et al.), hole barriers were 0.20 eV off (root mean square, and 0.64 at worst), and the change from one channel to another 0.13 eV off, while three monolayer transistors' electron barriers (Xing et al. and Liu et al.) were 0.16 to 0.63 eV under the calculated ones. The change from one contact to another is much less sure: in those spectra it was 0.23 eV off, no better than predicting no change (0.20), and in devices, mostly of thicker flakes that were calculated as one sheet, it was 0.34 eV off against 0.42, a gain that rests on one laboratory's series, with only 5 of 14 large calculated changes measured at half their size or more. One more measured contact gave no result, as its relaxation didn't settle. A later comparison, with one spectrum each of MoSSe, WSSe, PtTe₂, phosphorene, arsenene and PbI₂ (such as that of Sakano et al.), was worse: their hole barriers were 0.38 eV off (0.73 for phosphorene), and a change of channel 0.41 eV, against 0.73 for predicting none. Beyond those, only the dichalcogenides of Mo and W, PtSe₂, InSe and GaSe were compared. The other properties, the metallic compounds and most of the other contacts weren't.", "properties": {"electron barrier": {"bar": "missed, with an error of 0.23 eV in a change of contact in spectra, against 0.20 for predicting no change, though it met the bar in devices and, over all the spectra, for a change of channel", "least_change_taken_as_resolved": "0.45 eV"}, "hole barrier": {"bar": "missed, with an error of 0.23 eV in a change of contact in spectra, against 0.20 for predicting no change, though it met the bar in devices and, over all the spectra, for a change of channel", "least_change_taken_as_resolved": "0.45 eV"}}, "failed": {"a barrier's change between two contacts, against spectra": "an error in a change of 0.23 eV, against a bar of 0.40 and 0.20 for predicting no change, though it beat that against devices"}}, "limits": "This is an ideal, clean and static contact to an undoped sheet, unlike a metal that is evaporated straight onto one. The free sheet's edges are moved rigidly, which leaves out the contact's screening of the gap and the mixing of their states. Barriers read from transistors can be far lower. Only pure Fe, Co and Ni have spin, and no charge density wave is looked for, though a contact's free top layer can relax into one. The sheet can shift one thin slab's work function by up to about 0.3 eV.", "caution": "Some of these results are doubtful; see the notes after them.", "definitions": "The electron barrier is the sheet's conduction edge less the Fermi level, and the hole barrier the Fermi level less its valence edge. The spacing is between the two facing planes of atoms. The work of separation parts the two without letting either relax.", "free_sheet": {"structure": "1T", "lattice_A": [3.678, 3.678], "ionisation_energy_eV": 7.059, "electron_affinity_eV": 5.073}, "values": {"electron_barrier_eV": 0.617, "hole_barrier_eV": 1.369, "work_function_of_slab_underside_eV": 3.696, "vacuum_level_change_on_adding_sheet_eV": 1.527, "rigid_work_of_separation_J_per_m2": 3.082, "spacing_between_outer_planes_A": 1.732}, "cells": [{"contact_thickness": "5 planes", "contact_strains": [0.0233, -0.0332], "area_A2": 128.88, "weight": 0.5, "values": {"electron_barrier_eV": 0.616, "hole_barrier_eV": 1.371, "work_function_of_slab_underside_eV": 3.689, "vacuum_level_change_on_adding_sheet_eV": 1.535, "rigid_work_of_separation_J_per_m2": 3.057, "spacing_between_outer_planes_A": 1.738}, "largest_force_eV_per_A": 0.014, "structure_from_learned_potential": {"cell_A": [[-1.839, 9.556, 0.0], [-12.873, -3.185, 0.0], [0.0, 0.0, 25.619]], "symbols": ["Zr", "S", "S", "Zr", "S", "S", "Zr", "S", "S", "Zr", "S", "S", "Zr", "S", "S", "Zr", "S", "S", "Zr", "S", "S", "Zr", "S", "S", "Zr", "S", "S", "Zr", "S", "S", "Zr", "S", "S", "Nb", "Nb", "Nb", "Nb", "Nb", "Nb", "Nb", "Nb", "Nb", "Nb", "Nb", "Nb", "Nb", "Nb", "Nb", "Nb", "Nb", "Nb", "Nb", "Nb", "Nb", "Nb", "Nb", "Nb", "Nb", "Nb", "Nb", "Nb", "Nb", "Nb", "Nb", "Nb", "Nb", "Nb", "Nb", "Nb", "Nb", "Nb", "Nb", "Nb", "Nb", "Nb", "Nb", "Nb", "Nb", "Nb", "Nb", "Nb", "Nb", "Nb", "Nb", "Nb", "Nb", "Nb", "Nb", "Nb", "Nb", "Nb", "Nb", "Nb"], "positions_A": [[-17.119, 4.436, 16.987], [-16.939, 6.576, 18.309], [-15.507, 5.192, 15.169], [-18.898, 7.6, 17.061], [-19.013, 9.69, 18.547], [-17.156, 8.768, 15.467], [-13.425, 4.328, 16.661], [-13.382, 6.492, 18.031], [-11.558, 5.474, 15.253], [-15.207, 7.497, 16.567], [-15.048, 9.552, 18.138], [-13.443, 8.414, 14.735], [-17.073, 10.739, 17.29], [-17.0, 12.999, 18.384], [-15.542, 11.62, 15.382], [-9.669, 4.462, 16.652], [-9.882, 6.556, 18.189], [-7.795, 5.866, 15.506], [-11.629, 7.668, 16.63], [-11.602, 9.772, 17.997], [-9.99, 8.952, 14.696], [-13.446, 10.629, 16.458], [-13.36, 12.774, 17.905], [-10.901, 12.346, 14.602], [-6.08, 4.412, 17.03], [-5.962, 6.489, 18.619], [-4.16, 5.375, 15.674], [-7.746, 7.568, 17.349], [-8.083, 9.857, 18.291], [-6.266, 8.657, 15.558], [-9.82, 10.885, 16.568], [-9.853, 12.856, 18.198], [-7.645, 11.918, 15.41], [-10.942, 3.961, 13.453], [-7.695, 4.675, 13.392], [-4.488, 5.608, 13.264], [-1.361, 6.536, 13.386], [-10.187, 0.707, 13.74], [-7.075, 1.485, 13.481], [-3.974, 2.364, 13.519], [-0.698, 3.284, 13.757], [-9.627, -2.36, 13.481], [-6.124, -1.702, 13.685], [-2.968, -0.835, 13.569], [0.094, 0.179, 13.389], [-9.543, 5.942, 11.884], [-6.344, 6.778, 11.828], [-3.16, 7.591, 11.74], [-12.813, 5.197, 11.801], [-8.985, 2.742, 11.832], [-5.753, 3.572, 11.81], [-2.551, 4.387, 11.888], [-12.214, 1.994, 11.93], [-8.297, -0.45, 11.903], [-5.081, 0.356, 11.922], [-1.919, 1.224, 11.91], [-11.564, -1.106, 11.875], [-6.437, -1.593, 10.183], [-3.218, -0.796, 10.183], [0.0, 0.0, 10.183], [-9.655, -2.389, 10.183], [-7.663, 4.778, 10.183], [-4.444, 5.574, 10.183], [-1.226, 6.371, 10.183], [-10.881, 3.982, 10.183], [-7.05, 1.593, 10.183], [-3.831, 2.389, 10.183], [-0.613, 3.185, 10.183], [-10.268, 0.796, 10.183], [-5.134, 0.398, 8.486], [-1.916, 1.194, 8.486], [-11.571, -1.194, 8.486], [-8.352, -0.398, 8.486], [-6.36, 6.769, 8.486], [-3.142, 7.565, 8.486], [-12.797, 5.176, 8.486], [-9.578, 5.972, 8.486], [-5.747, 3.584, 8.486], [-2.529, 4.38, 8.486], [-12.184, 1.991, 8.486], [-8.965, 2.787, 8.486], [-3.831, 2.389, 7.0], [-0.613, 3.185, 7.0], [-10.268, 0.796, 7.0], [-7.05, 1.593, 7.0], [-3.218, -0.796, 7.0], [0.0, 0.0, 7.0], [-9.655, -2.389, 7.0], [-6.437, -1.593, 7.0], [-4.444, 5.574, 7.0], [-1.226, 6.371, 7.0], [-10.881, 3.982, 7.0], [-7.663, 4.778, 7.0]]}, "structure_after_dft": {"cell_A": [[-1.839, 9.556, 0.0], [-12.873, -3.185, 0.0], [0.0, 0.0, 25.619]], "symbols": ["Zr", "S", "S", "Zr", "S", "S", "Zr", "S", "S", "Zr", "S", "S", "Zr", "S", "S", "Zr", "S", "S", "Zr", "S", "S", "Zr", "S", "S", "Zr", "S", "S", "Zr", "S", "S", "Zr", "S", "S", "Nb", "Nb", "Nb", "Nb", "Nb", "Nb", "Nb", "Nb", "Nb", "Nb", "Nb", "Nb", "Nb", "Nb", "Nb", "Nb", "Nb", "Nb", "Nb", "Nb", "Nb", "Nb", "Nb", "Nb", "Nb", "Nb", "Nb", "Nb", "Nb", "Nb", "Nb", "Nb", "Nb", "Nb", "Nb", "Nb", "Nb", "Nb", "Nb", "Nb", "Nb", "Nb", "Nb", "Nb", "Nb", "Nb", "Nb", "Nb", "Nb", "Nb", "Nb", "Nb", "Nb", "Nb", "Nb", "Nb", "Nb", "Nb", "Nb", "Nb"], "positions_A": [[-17.17, 4.545, 17.115], [-16.976, 6.702, 18.365], [-15.584, 5.346, 15.312], [-18.931, 7.729, 17.172], [-19.054, 9.837, 18.602], [-17.226, 8.818, 15.528], [-13.491, 4.338, 16.834], [-13.38, 6.578, 18.009], [-11.855, 5.392, 15.156], [-15.189, 7.616, 16.567], [-15.114, 9.65, 18.155], [-13.483, 8.45, 14.703], [-17.124, 10.818, 17.263], [-17.089, 13.039, 18.492], [-15.608, 11.74, 15.414], [-9.739, 4.616, 16.349], [-9.951, 6.607, 17.99], [-7.67, 5.901, 15.48], [-11.674, 7.801, 16.48], [-11.641, 9.817, 17.962], [-9.981, 8.947, 14.698], [-13.528, 10.621, 16.427], [-13.302, 12.829, 17.787], [-10.892, 12.353, 14.508], [-6.112, 4.496, 17.068], [-6.074, 6.582, 18.644], [-4.225, 5.535, 15.688], [-7.814, 7.655, 17.284], [-8.168, 9.93, 18.249], [-6.244, 8.769, 15.602], [-9.896, 10.88, 16.474], [-10.0, 12.963, 18.0], [-7.651, 11.974, 15.446], [-10.919, 3.96, 13.352], [-7.729, 4.728, 13.35], [-4.461, 5.545, 13.187], [-1.246, 6.436, 13.246], [-10.204, 0.689, 13.735], [-7.039, 1.447, 13.51], [-3.973, 2.311, 13.506], [-0.741, 3.311, 13.872], [-9.645, -2.351, 13.524], [-6.144, -1.719, 13.73], [-3.118, -0.765, 13.495], [0.018, 0.184, 13.405], [-9.547, 5.938, 11.855], [-6.358, 6.778, 11.831], [-3.18, 7.566, 11.751], [-12.826, 5.206, 11.78], [-8.969, 2.74, 11.818], [-5.747, 3.58, 11.796], [-2.529, 4.364, 11.851], [-12.2, 1.99, 11.891], [-8.314, -0.454, 11.93], [-5.082, 0.363, 11.873], [-1.915, 1.232, 11.9], [-11.59, -1.112, 11.911], [-6.437, -1.593, 10.178], [-3.218, -0.796, 10.178], [0.0, 0.0, 10.178], [-9.655, -2.389, 10.178], [-7.663, 4.778, 10.178], [-4.444, 5.574, 10.178], [-1.226, 6.371, 10.178], [-10.881, 3.982, 10.178], [-7.05, 1.593, 10.178], [-3.831, 2.389, 10.178], [-0.613, 3.185, 10.178], [-10.268, 0.796, 10.178], [-5.134, 0.398, 8.51], [-1.916, 1.194, 8.51], [-11.571, -1.194, 8.51], [-8.352, -0.398, 8.51], [-6.36, 6.769, 8.51], [-3.142, 7.565, 8.51], [-12.797, 5.176, 8.51], [-9.578, 5.972, 8.51], [-5.747, 3.584, 8.51], [-2.529, 4.38, 8.51], [-12.184, 1.991, 8.51], [-8.965, 2.787, 8.51], [-3.831, 2.389, 7.044], [-0.613, 3.185, 7.044], [-10.268, 0.796, 7.044], [-7.05, 1.593, 7.044], [-3.218, -0.796, 7.044], [0.0, 0.0, 7.044], [-9.655, -2.389, 7.044], [-6.437, -1.593, 7.044], [-4.444, 5.574, 7.044], [-1.226, 6.371, 7.044], [-10.881, 3.982, 7.044], [-7.663, 4.778, 7.044]]}}, {"contact_thickness": "6 planes", "contact_strains": [0.0233, -0.0332], "area_A2": 128.88, "weight": 0.5, "values": {"electron_barrier_eV": 0.619, "hole_barrier_eV": 1.367, "work_function_of_slab_underside_eV": 3.702, "vacuum_level_change_on_adding_sheet_eV": 1.519, "rigid_work_of_separation_J_per_m2": 3.106, "spacing_between_outer_planes_A": 1.726}, "largest_force_eV_per_A": 0.022, "structure_from_learned_potential": {"cell_A": [[-1.839, 9.556, 0.0], [-12.873, -3.185, 0.0], [0.0, 0.0, 27.294]], "symbols": ["Zr", "S", "S", "Zr", "S", "S", "Zr", "S", "S", "Zr", "S", "S", "Zr", "S", "S", "Zr", "S", "S", "Zr", "S", "S", "Zr", "S", "S", "Zr", "S", "S", "Zr", "S", "S", "Zr", "S", "S", "Nb", "Nb", "Nb", "Nb", "Nb", "Nb", "Nb", "Nb", "Nb", "Nb", "Nb", "Nb", "Nb", "Nb", "Nb", "Nb", "Nb", "Nb", "Nb", "Nb", "Nb", "Nb", "Nb", "Nb", "Nb", "Nb", "Nb", "Nb", "Nb", "Nb", "Nb", "Nb", "Nb", "Nb", "Nb", "Nb", "Nb", "Nb", "Nb", "Nb", "Nb", "Nb", "Nb", "Nb", "Nb", "Nb", "Nb", "Nb", "Nb", "Nb", "Nb", "Nb", "Nb", "Nb", "Nb", "Nb", "Nb", "Nb", "Nb", "Nb", "Nb", "Nb", "Nb", "Nb", "Nb", "Nb", "Nb", "Nb", "Nb", "Nb", "Nb", "Nb"], "positions_A": [[-20.619, 4.381, 19.023], [-20.954, 6.669, 19.964], [-19.136, 5.47, 17.232], [-22.694, 7.695, 18.237], [-22.727, 9.664, 19.869], [-20.514, 8.727, 17.085], [-17.121, 4.425, 18.657], [-16.932, 6.568, 19.978], [-15.501, 5.184, 16.842], [-18.893, 7.596, 18.738], [-19.013, 9.685, 20.224], [-17.155, 8.768, 17.142], [-20.795, 10.78, 18.706], [-20.674, 12.856, 20.294], [-18.866, 11.731, 17.355], [-13.421, 4.32, 18.339], [-13.381, 6.489, 19.702], [-11.56, 5.471, 16.927], [-15.203, 7.497, 18.236], [-15.042, 9.549, 19.811], [-13.439, 8.417, 16.409], [-17.07, 10.734, 18.971], [-16.999, 12.996, 20.06], [-15.54, 11.619, 17.056], [-9.664, 4.456, 18.316], [-9.879, 6.55, 19.861], [-7.79, 5.864, 17.178], [-11.625, 7.663, 18.304], [-11.6, 9.767, 19.67], [-9.983, 8.946, 16.368], [-13.44, 10.63, 18.13], [-13.354, 12.773, 19.581], [-10.895, 12.343, 16.273], [-10.944, 3.95, 15.14], [-7.696, 4.669, 15.072], [-4.499, 5.632, 14.958], [-1.379, 6.546, 15.078], [-10.182, 0.704, 15.421], [-7.072, 1.48, 15.161], [-3.976, 2.362, 15.2], [-0.696, 3.285, 15.443], [-9.629, -2.361, 15.164], [-6.111, -1.706, 15.371], [-2.952, -0.845, 15.261], [0.098, 0.184, 15.072], [-9.543, 5.937, 13.548], [-6.348, 6.78, 13.484], [-3.158, 7.594, 13.387], [-12.814, 5.194, 13.461], [-8.987, 2.737, 13.494], [-5.751, 3.574, 13.469], [-2.557, 4.391, 13.557], [-12.219, 1.994, 13.588], [-8.292, -0.455, 13.561], [-5.076, 0.354, 13.584], [-1.918, 1.224, 13.573], [-11.562, -1.102, 13.536], [-6.437, -1.593, 11.89], [-3.218, -0.796, 11.89], [0.0, 0.0, 11.89], [-9.655, -2.389, 11.89], [-7.663, 4.778, 11.89], [-4.444, 5.574, 11.89], [-1.226, 6.371, 11.89], [-10.881, 3.982, 11.89], [-7.05, 1.593, 11.89], [-3.831, 2.389, 11.89], [-0.613, 3.185, 11.89], [-10.268, 0.796, 11.89], [-5.134, 0.398, 10.156], [-1.916, 1.194, 10.156], [-11.571, -1.194, 10.156], [-8.352, -0.398, 10.156], [-6.36, 6.769, 10.156], [-3.142, 7.565, 10.156], [-12.797, 5.176, 10.156], [-9.578, 5.972, 10.156], [-5.747, 3.584, 10.156], [-2.529, 4.38, 10.156], [-12.184, 1.991, 10.156], [-8.965, 2.787, 10.156], [-3.831, 2.389, 8.493], [-0.613, 3.185, 8.493], [-10.268, 0.796, 8.493], [-7.05, 1.593, 8.493], [-3.218, -0.796, 8.493], [0.0, 0.0, 8.493], [-9.655, -2.389, 8.493], [-6.437, -1.593, 8.493], [-4.444, 5.574, 8.493], [-1.226, 6.371, 8.493], [-10.881, 3.982, 8.493], [-7.663, 4.778, 8.493], [-2.529, 4.38, 7.0], [-12.184, 1.991, 7.0], [-8.965, 2.787, 7.0], [-5.747, 3.584, 7.0], [-1.916, 1.194, 7.0], [-11.571, -1.194, 7.0], [-8.352, -0.398, 7.0], [-5.134, 0.398, 7.0], [-3.142, 7.565, 7.0], [-12.797, 5.176, 7.0], [-9.578, 5.972, 7.0], [-6.36, 6.769, 7.0]]}, "structure_after_dft": {"cell_A": [[-1.839, 9.556, 0.0], [-12.873, -3.185, 0.0], [0.0, 0.0, 27.294]], "symbols": ["Zr", "S", "S", "Zr", "S", "S", "Zr", "S", "S", "Zr", "S", "S", "Zr", "S", "S", "Zr", "S", "S", "Zr", "S", "S", "Zr", "S", "S", "Zr", "S", "S", "Zr", "S", "S", "Zr", "S", "S", "Nb", "Nb", "Nb", "Nb", "Nb", "Nb", "Nb", "Nb", "Nb", "Nb", "Nb", "Nb", "Nb", "Nb", "Nb", "Nb", "Nb", "Nb", "Nb", "Nb", "Nb", "Nb", "Nb", "Nb", "Nb", "Nb", "Nb", "Nb", "Nb", "Nb", "Nb", "Nb", "Nb", "Nb", "Nb", "Nb", "Nb", "Nb", "Nb", "Nb", "Nb", "Nb", "Nb", "Nb", "Nb", "Nb", "Nb", "Nb", "Nb", "Nb", "Nb", "Nb", "Nb", "Nb", "Nb", "Nb", "Nb", "Nb", "Nb", "Nb", "Nb", "Nb", "Nb", "Nb", "Nb", "Nb", "Nb", "Nb", "Nb", "Nb", "Nb", "Nb"], "positions_A": [[-20.642, 4.442, 18.975], [-21.021, 6.728, 19.922], [-19.123, 5.568, 17.273], [-22.739, 7.692, 18.149], [-22.851, 9.75, 19.69], [-20.502, 8.772, 17.12], [-17.156, 4.526, 18.749], [-16.945, 6.684, 20.003], [-15.56, 5.29, 16.947], [-18.919, 7.709, 18.844], [-19.035, 9.805, 20.289], [-17.217, 8.838, 17.195], [-20.812, 10.859, 18.753], [-20.738, 12.928, 20.327], [-18.905, 11.854, 17.383], [-13.504, 4.341, 18.465], [-13.375, 6.574, 19.652], [-11.805, 5.405, 16.831], [-15.19, 7.588, 18.188], [-15.072, 9.619, 19.795], [-13.471, 8.453, 16.348], [-17.099, 10.802, 18.984], [-17.064, 13.032, 20.161], [-15.603, 11.693, 17.089], [-9.709, 4.586, 18.034], [-9.935, 6.603, 19.653], [-7.652, 5.898, 17.161], [-11.656, 7.771, 18.14], [-11.617, 9.798, 19.614], [-9.98, 8.949, 16.33], [-13.492, 10.625, 18.076], [-13.31, 12.824, 19.437], [-10.894, 12.319, 16.198], [-10.915, 3.94, 15.059], [-7.739, 4.704, 15.059], [-4.481, 5.572, 14.915], [-1.282, 6.469, 14.983], [-10.211, 0.7, 15.358], [-7.031, 1.467, 15.18], [-3.965, 2.344, 15.172], [-0.742, 3.293, 15.487], [-9.627, -2.356, 15.168], [-6.113, -1.725, 15.39], [-3.085, -0.807, 15.211], [0.02, 0.179, 15.08], [-9.544, 5.933, 13.498], [-6.357, 6.777, 13.484], [-3.175, 7.577, 13.409], [-12.828, 5.201, 13.434], [-8.973, 2.739, 13.469], [-5.749, 3.578, 13.451], [-2.541, 4.376, 13.509], [-12.214, 1.997, 13.538], [-8.303, -0.454, 13.558], [-5.069, 0.363, 13.533], [-1.914, 1.232, 13.535], [-11.585, -1.118, 13.54], [-6.437, -1.593, 11.9], [-3.218, -0.796, 11.9], [0.0, 0.0, 11.9], [-9.655, -2.389, 11.9], [-7.663, 4.778, 11.9], [-4.444, 5.574, 11.9], [-1.226, 6.371, 11.9], [-10.881, 3.982, 11.9], [-7.05, 1.593, 11.9], [-3.831, 2.389, 11.9], [-0.613, 3.185, 11.9], [-10.268, 0.796, 11.9], [-5.134, 0.398, 10.167], [-1.916, 1.194, 10.167], [-11.571, -1.194, 10.167], [-8.352, -0.398, 10.167], [-6.36, 6.769, 10.167], [-3.142, 7.565, 10.167], [-12.797, 5.176, 10.167], [-9.578, 5.972, 10.167], [-5.747, 3.584, 10.167], [-2.529, 4.38, 10.167], [-12.184, 1.991, 10.167], [-8.965, 2.787, 10.167], [-3.831, 2.389, 8.523], [-0.613, 3.185, 8.523], [-10.268, 0.796, 8.523], [-7.05, 1.593, 8.523], [-3.218, -0.796, 8.523], [0.0, 0.0, 8.523], [-9.655, -2.389, 8.523], [-6.437, -1.593, 8.523], [-4.444, 5.574, 8.523], [-1.226, 6.371, 8.523], [-10.881, 3.982, 8.523], [-7.663, 4.778, 8.523], [-2.529, 4.38, 7.054], [-12.184, 1.991, 7.054], [-8.965, 2.787, 7.054], [-5.747, 3.584, 7.054], [-1.916, 1.194, 7.054], [-11.571, -1.194, 7.054], [-8.352, -0.398, 7.054], [-5.134, 0.398, 7.054], [-3.142, 7.565, 7.054], [-12.797, 5.176, 7.054], [-9.578, 5.972, 7.054], [-6.36, 6.769, 7.054]]}}], "notes_on_the_results": {"notes": ["in the first cell, the contact's top atoms have rearranged, by up to 0.42 Å over the learned potential's relaxation and DFT's, while the slab's underside was held flat, so the barriers and the step in the vacuum level include any change that this makes in the contact", "in the first cell, the atoms of the sheet's lowest plane lie from 1.02 to 2.20 Å over the contact's top plane, and the barriers are means over places that differ by up to 0.67 eV", "in the second cell, the contact's top atoms have rearranged, by up to 0.40 Å over the learned potential's relaxation and DFT's, while the slab's underside was held flat, so the barriers and the step in the vacuum level include any change that this makes in the contact", "in the second cell, the atoms of the sheet's lowest plane lie from 1.03 to 2.21 Å over the contact's top plane, and the barriers are means over places that differ by up to 0.63 eV", "a bond in the sheet has changed by over 10%, so the barriers only say where the free sheet's edges would lie"]}, "run_times": ["starting structure from the learned potential PET-MAD, 2 runs (93 to 105 atoms): 55 to 87 s each on 16 vCPUs (Intel Xeon).", "r²SCAN+rVV10 relaxation in our DFT code (93 atoms): 1,840 s on 16 vCPUs (AMD EPYC).", "r²SCAN+rVV10 single point in our DFT code, 2 runs (93 to 105 atoms): 170 to 176 s each on 60 vCPUs (Intel Xeon).", "r²SCAN+rVV10 single points on the whole and its two parts in our DFT code (93 atoms): 232 s on 16 vCPUs (AMD EPYC).", "r²SCAN+rVV10 relaxation in our DFT code (105 atoms): 696 s on 60 vCPUs (Intel Xeon).", "r²SCAN+rVV10 single points on the whole and its two parts in our DFT code (105 atoms): 151 s on 60 vCPUs (AMD EPYC)."]}